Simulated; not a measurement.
{"formula": "YScAu2", "space_group": "P4/mmm", "property": "electric field gradients and quadrupole couplings", "method": {"name": "r²SCAN", "program": "dft", "known_error": "These runs use's own PAW data, which differ from the ground state's."}, "notes": ["The gradients are for atoms at rest. Vzz is the tensor's principal value of largest size. A coupling is the size of eQVzz/h, for the isotope's tabulated quadrupole moment Q (Stone, IAEA, INDC(NDS)-0833, 2021).", "Spin–orbit coupling is left out, which can move the gradients at and beside Au. In our tests it moved some heavy elements' by next to nothing, and Bi's in Bi₂Se₃ by over half."], "caution": "Some of these results are doubtful; see the notes after them.", "structure": {"cell": {"a": 3.463, "c": 7.049}, "sites": [["Y", "1a", 0, 0, 0], ["Sc", "1b", 0, 0, 0.5], ["Au", "2h", 0.5, 0.5, 0.2766]], "relaxed_in": "r²SCAN", "starting_structure": "a calculated one from the Alexandria database"}, "values": {"sites": {"Y": {"Vzz_1e21_V_per_m2": -3.14, "asymmetry": 0.0}, "Sc": {"Vzz_1e21_V_per_m2": 0.97, "asymmetry": 0.0, "isotope": "45Sc", "quadrupole_coupling_size_MHz": 5.15, "highest_NQR_line_MHz": 1.1}, "Au": {"Vzz_1e21_V_per_m2": -7.91, "asymmetry": 0.0, "Vzz_axis": "along c (towards a neighbouring Au)", "isotope": "197Au", "quadrupole_coupling_size_MHz": 105, "highest_NQR_line_MHz": 52.3}}}, "ground_state": {"method": "r²SCAN", "program": "dft", "energy_above_hull_meV_per_atom": 28, "magnetic_order": "none"}, "notes_on_the_results": {"notes": ["By Löwdin's projections in the DFT code, Au's d orbitals hold 9.60 electrons, and dxy + dx²−y² − (dxz + dyz)/2 − dz² is +0.01, with z along the axis of Vzz. These counts move charge from anions to cations, so they compare only between sites with like neighbours, and to about 0.03 electron. A positive imbalance makes Vzz more positive, but uneven p orbitals, which aren't counted, often outweigh it.", "The gradient at Au is less sure than the known error says. Those of linear gold(I) were 11 to 38% too small, and those of square-planar gold(III) up to 1.9 mm/s off, most of all where the measured one is near zero.", "At Y and Sc, a coarser mesh of k-points may change the gradient by up to a quarter, or by 0.04 × 10²¹ V/m² where it is small."]}, "run_times": {"this_property": ["r²SCAN single point with electric field gradients (4 atoms, 11,264 k-points): 2.0 min on 4 vCPUs (Intel Xeon).", "r²SCAN single point with electric field gradients on a coarser k-mesh as a check (4 atoms, 4,624 k-points): 40 s on 4 vCPUs (Intel Xeon).", "r²SCAN single point (4 atoms, 2,560 k-points): 19 s on 4 vCPUs (AMD EPYC).", "Together these used 12 vCPU-minutes."]}}